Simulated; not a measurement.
{"formula": "Cd4P2I3", "space_group": "Pbca", "property": "relaxed structure and ground state", "method": {"name": "r²SCAN+rVV10", "program": "dft", "spin_orbit_shift_from": {"band gap": "r²SCAN+rVV10+SOC", "formation energy": "r²SCAN+rVV10+SOC"}, "in_general": "The crystal is relaxed with density functional theory in a plane-wave PAW code, using r²SCAN+rVV10, with spin. That is r²SCAN, a meta-GGA functional, with the nonlocal rVV10 term for dispersion forces. DFT starts from a learned potential's guess (PET-MAD or PET-OMat) where that lies near the starting structure, and from the starting structure too where the guess goes far. A few collinear magnetic orders are tried wherever a moment survives, and the relaxation keeps the starting symmetry unless such an order lowers it. All this is at 0 K, for perfectly ordered crystals, without zero-point energy, spin–orbit coupling or a Hubbard U."}, "structure": {"cell": {"a": 12.62, "b": 12.927, "c": 12.706}, "sites": [["Cd", "8c", 0.0418, 0.2142, 0.0709], ["Cd", "8c", 0.0879, 0.0614, 0.791], ["Cd", "8c", 0.0941, 0.516, 0.9288], ["Cd", "8c", 0.203, 0.5908, 0.5759], ["P", "8c", 0.0531, 0.5467, 0.4515], ["P", "8c", 0.0957, 0.1026, 0.5971], ["I", "8c", 0.0628, 0.7468, 0.6756], ["I", "8c", 0.1842, 0.0765, 0.2457], ["I", "8c", 0.2472, 0.6808, 0.9288]], "relaxed_in": "r²SCAN+rVV10", "starting_structure": "a measured one from the Crystallography Open Database", "before_relaxation": {"space_group": "Pbca", "cell": {"a": 12.654, "b": 12.89, "c": 12.725}, "sites": [["Cd", "8c", 0.041, 0.2146, 0.0735], ["Cd", "8c", 0.0881, 0.0579, 0.7902], ["Cd", "8c", 0.0947, 0.5178, 0.9304], ["Cd", "8c", 0.2032, 0.5928, 0.5745], ["P", "8c", 0.0531, 0.5476, 0.452], ["P", "8c", 0.0964, 0.102, 0.5982], ["I", "8c", 0.0631, 0.7485, 0.676], ["I", "8c", 0.1828, 0.0748, 0.247], ["I", "8c", 0.2471, 0.6812, 0.9296]]}}, "values": {"volume_Å3_per_atom": 28.79, "density_g_per_cm3": 5.72, "formation_energy_eV_per_atom": -0.443, "cohesive_energy_eV_per_atom": 2.31, "band_gap_eV": 1.98, "least_direct_gap_eV": 1.98, "formation_energy_with_spin_orbit_eV_per_atom": -0.435, "band_gap_with_spin_orbit_eV": 1.93, "magnetic_order": "none"}, "measured": ["Measured at an unlisted temperature: a = 12.654 Å, b = 12.890 Å and c = 12.725 Å (Rebbah et al., Acta Crystallographica B, 1980; COD 1001135). The relaxed volume is 0.1% smaller. In the measured cell, the relaxed fractional coordinates put every atom within 0.05 Å of its measured place."], "notes_on_the_results": {"notes": ["Relaxed Cd₄P₂I₃: space group Pbca, 72 atoms in the primitive cell, 28.79 Å³ per atom, 5.72 g/cm³", "Neighbours: Cd1 has 2 P at 2.49 Å (167° apart) and 4 I at 3.25 to 3.52 Å [1 more I at 3.89 Å]. Cd2 has 2 P at 2.51 and 2.52 Å (157° apart) and 3 I (1 at 3.09, 1 at 3.13 and 1 at 3.43 Å) [1 more I at 3.90 Å]. Cd3 has 2 P at 2.63 and 2.66 Å, 2 I at 2.85 and 2.88 Å and 1 Cd at 3.01 Å [CdP₂I₂ tetrahedron, angles 92 to 116°]. Cd4 has 2 P at 2.53 and 2.56 Å (145° apart), 3 I (1 at 2.97, 1 at 3.06 and 1 at 3.54 Å) and 1 Cd at 3.46 Å [1 more I at 4.03 Å]. P1 has 1 P at 2.19 Å and 3 Cd (1 at 2.49, 1 at 2.51 and 1 at 2.53 Å). P2 has 5 Cd at 2.49 to 2.66 Å. I1 has 4 Cd at 2.97 to 3.52 Å. I2 and I3 have 4 Cd at 2.85 to 3.54 Å.", "Formation energy: −0.443 eV per atom, from hcp Cd (space group P6_3/mmc), black P (space group Cmce; measured enthalpies usually start from red P or else from white P, which lies higher) and solid I₂ (space group Cmce).", "Magnetism: no moments survive from a start with parallel spins.", "Band gap (r²SCAN+rVV10): 1.98 eV, direct, at Γ.", "Band gap in r²SCAN+rVV10, with spin–orbit coupling: 1.93 eV, against 1.98 eV without it. With it the least direct gap is 1.94 eV.", "In r²SCAN+rVV10 the coupling raises the formation energy by 0.008 eV per atom, to −0.435."]}, "run_times": {"this_calculation": ["The learned potential PET-MAD, first guess at the structure, which DFT may not use (72 atoms): 16 s on 4 vCPUs (AMD EPYC).", "r²SCAN+rVV10 single point, 3 runs (72 atoms): from 45 s (4 k-points) to 55 s (4 k-points, spin-polarised) on 16 vCPUs, summing to 2.4 min.", "r²SCAN+rVV10 relaxation (72 atoms, 4 k-points, 6 steps): 1.9 min on 16 vCPUs (AMD EPYC).", "r²SCAN+rVV10 single point with band energies, 2 runs (72 atoms, 4 k-points): 68 s (bands at 4 k-points) and 3.7 min (bands at 39 k-points) on 16 vCPUs (Intel Xeon).", "r²SCAN+rVV10+SOC single point with band energies (72 atoms, 4 k-points, bands at 11 k-points): 6.0 min on 16 vCPUs (Intel Xeon).", "Together these used 4.1 vCPU-hours."]}}